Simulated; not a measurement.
{"formula": "Mg2Cu3", "space_group": "Cmce", "property": "optical response and colour of a metal", "method": {"name": "r²SCAN", "program": "dft", "known_error": "In our tests on 21 metals, its reflectance near 633 nm missed the measured one by 4 percentage points in the median, but by 19 to 28 in copper, TiN and AuAl₂, and in an earlier test by 38 in VN."}, "notes": ["The spectrum is that of independent particles, without local fields or spin–orbit coupling. The free electrons' damping isn't calculated, but taken as 0.1 eV. The transitions between bands are smeared by 0.1 eV, and their lifetimes, which would smooth peaks and dips, are left out.", "A reflectance is a flat surface's at normal incidence, and the colour is that of its mirror reflection in daylight. They and ε are means over polarisations. The film is free-standing and has that mean ε, and the sunlight is AM1.5G. The sphere is far smaller than the wavelength, and a value for a range is a mean over photon energy.", "r²SCAN puts the filled d bands of Cu too high, so any transitions from them begin too low, in a true metal by some tenths of an eV.", "The lowest plasmon is taken as the first energy at which ε₁ rises through zero with an ε₂ under 2, or under 5 if that zero is sharp. The strongest peak of energy loss can lie far higher. Over 8 eV ε₁ often grazes zero, so the plasmon can be many eV wide, and another zero could have counted. Its energy hasn't been tested against measurement."], "values": {"unscreened_plasma_energy_of_free_electrons_eV": 6.82, "least_unscreened_plasma_energy_over_polarisations_eV": 5.8, "polarisation_of_plasmon_and_onset": "along c", "lowest_plasmon_eV": 11.05, "interband_onset_eV": null, "reflectance_percent": {"450 nm": 64, "550 nm": 79, "633 nm": 85, "650 nm": 85}, "permittivity_at_633_nm": {"ε1": -19, "ε2": 8.0}, "interband_ε2": {"0.5 eV": 82, "0.75 eV": 68, "1 eV": 42, "1.25 eV": 22, "1.5 eV": 16, "2 eV": 7.0, "3 eV": 6.7, "5 eV": 3.5}, "plasmonic_quality_−ε1/ε2_at_633_nm": 2.4, "colour_CIELAB": {"L*": 91, "a*": 1, "b*": 11, "C*": 11}, "sunlight_absorbed_by_an_opaque_piece_percent": 19, "daylight_through_a_10_nm_film_percent": 39, "width_of_hyperbolic_range_eV": 0.0, "absorption_of_a_small_sphere_in_water_um2_per_um3": {"400 to 700 nm": 21, "700 to 1350 nm": 1.8}, "mean_interband_ε2_from_800_to_2500_nm": 43}, "structure": {"cell": {"a": 4.905, "b": 8.52, "c": 7.421}, "sites": [["Mg", "8f", 0, 0.1585, 0.4108], ["Cu", "4a", 0, 0, 0], ["Cu", "8e", 0.25, 0.4013, 0.25]], "relaxed_in": "r²SCAN", "starting_structure": "a calculated one from the Alexandria database"}, "ground_state": {"method": "r²SCAN", "program": "dft", "energy_above_hull_meV_per_atom": 80, "magnetic_order": "none"}, "notes_on_the_results": {"notes": ["The free electrons' plasma energy is 6.82 eV (6.8 along a, 5.8 along b and 7.7 along c). The plasmon is given for light polarised along c, where the crystal conducts best. With the transitions between bands, the lowest plasmon lies at 11.05 eV, where that polarisation's ε₁ rises through zero and ε₂, with the free electrons' part, is 0.95.", "For light polarised along c, the ε₂ of the transitions between bands is already over 1 at 0.3 eV, the lowest energy that is looked at, so no onset is given. A clear window, in which it stays under 1 just above the plasmon, is looked for only where the plasmon lies under 5 eV.", "At 633 nm, depending on the polarisation, it reflects 87% along a, 80% along b and 87% along c, a contrast of 7 points.", "The absorption of a small sphere of it in water has no strong, clear peak between 0.5 and 5 eV, but rises to 148 μm² per μm³ by 5 eV. The sphere's plasmon needs ε₁ near −3.5 and a small ε₂."]}, "run_times": {"this_property": ["r²SCAN single point with independent-particle optics (10 atoms, 480 k-points, 240-point k-mesh for the optics, 127 bands, k·p interpolation between the k-points): 79 s on 4 vCPUs (AMD EPYC)."]}}